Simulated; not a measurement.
{"step": "Ni(CH3N(CH2)CH2CH2N(CH3)CH3)Cl2* → NiCl2* + CH3N(CH2)CH2CH2N(CH3)CH3*", "face": "Ni₂Al₃(10-11)", "about": "Part of a network of reactions for the thermal atomic layer deposition of Ni2Al3 on itself. The slab was cut from the crystal at rev-vdW-DF2's lattice (a = 4.023, c = 4.895 Å), and is 8.5 Å thick, with its lowest 56% of atoms held and Al outermost. In rev-vdW-DF2 it had the lowest surface energy of 27 endings of 9 low-index faces that aren't polar, each in its smallest cell, at chemical potentials midway between those of the film's equilibria with its two neighbouring solids. In rev-vdW-DF2's tests of this slab with Cl, CO and an adatom, a finer k-mesh than the energies' moved an energy of adsorption by up to 0.01 eV (0.9%), a wider cell (where the site was the same) by 0.01 eV (0.9%), and more held layers by 0.04 eV (2.9%), where the percentages are of those energies' mean size.", "method": "Plane-wave PAW DFT in our DFT code. rev-vdW-DF2 made the structures and vibrations, from starts that learned potentials proposed, and r²SCAN+rVV10, optB88-vdW and RPBE are single points on those structures. optB88-vdW is close kin to rev-vdW-DF2, so their agreement shows little, and RPBE has no dispersion, so it binds large fragments too weakly. A star marks what is adsorbed. Each fragment is alone in its cell on a clean face, where a film that grows is crowded and rough. Energies are electronic, with no zero-point energy unless they say so. The slab is Al96Ni48, with its lowest 80 atoms held, in a cell of 1.93 nm² by 30 Å, with a dipole correction. Its k-mesh is 2×2 shifted for structures and 3×3 for energies, which are extrapolated from a Gaussian smearing of 0.2 eV. Each energy had a search for lower electronic states. rev-vdW-DF2's also tested for a magnet, and the other methods have spin only where it found one. Wavenumbers are with the slab held still, so by the reduced mass the stretch of a bond to one of its atoms is too low, by up to about half where that atom is much the lighter. Reactants and products are each at their lowest found, and apart, from runs that aren't among those timed here. For a metal complex that any cycle doses, a whole silane, H2, O2, O3 and N2O, that is only among the forms in which it lands from the gas. Atoms count as bonded within 1.22 times the sum of their covalent radii plus 0.1 Å, and hollows of different stacking aren't told apart.", "search": "The learned potential PET-MAD began 32 scans, and refined the lowest, which it also tried at 24 other places. Another learned potential climbed from 32 copies of the lowest tops. A second search began from a low pose of Ni(CH3N(CH2)CH2CH2N(CH3)CH3)Cl2* that DFT had relaxed. DFT tried 4 of the lowest paths, and a lower one may exist. Moves between sites and conformers are taken to be faster than the step. One calculator jumped between all these structures, which is the likely cause of any warning on its trajectory's energy.", "known_errors": ["Against 15 barriers of small molecules on Ru, Rh, Ir and NiAl, derived from measurements (three are those of functionals that match molecular beams, one of them RPBE), the mean absolute error was 0.41 eV (46% of the mean size) in rev-vdW-DF2, 0.50 (55%) in r²SCAN+rVV10, 0.35 (39%) in optB88-vdW and 0.16 (18%) in RPBE. On average rev-vdW-DF2 put the 7 from the gas 0.56 eV (77%) too low, the 5 splittings on the surface 0.29 eV (31%) too low and the 3 recombinations 0.28 eV (22%) too high. In rev-vdW-DF2, 29 differences between them of over 0.2 eV (0.87 on average) were 58% off, and 86% had the right sign. So rev-vdW-DF2 missed our pass mark (0.2 eV and 25%, with differences under 50% off and 85% right in sign). RPBE met it. Trends between faces are barely tested. No measured case had a halogen, a precursor or a large ligand, or was on Mo or a silicide.", "In all 26 whole reactions that were checked against tabulated enthalpies (of metal halides, carbonyls and RuO₄), all four methods put the way from the gaseous precursor to the film too far uphill, by a mean 1.6 to 1.9 eV a molecule (47% to 57% of the mean size). Their spread doesn't show this error, and how it's shared among the steps is unknown.", "A random 162 steps were searched again on PET-MAD alone, about three times as hard and from another seed. In rev-vdW-DF2 its top was over 0.1 eV lower (about 14% of a typical barrier) in 24, and that much higher in 11. Only 10 of the lower ones were converged saddles that lead to the products, and those were at most 0.5 eV lower.", "As a test of the program alone, VASP made r²SCAN+rVV10 single points on the same structures for 1099 steps of smaller fragments without spin. Its barriers differed from our DFT code's by a mean 0.004 eV (0.6% of their mean size), and by at most 0.03."], "outcome": "The top is a saddle that was converged on DFT's forces, with a negative curvature along its mode. DFT relaxations from its two sides gave the structures before and after it. Those could stop at 0.05 eV/Å, so either may be a shelf and no true minimum.", "top_above_the_reactants_eV": {"rev-vdW-DF2": 0.57, "r²SCAN+rVV10": 0.64, "optB88-vdW": 0.56, "RPBE": 0.4, "range": "0.24 eV, 44% of their mean size (0.08 eV without RPBE)"}, "reaction_energy_eV": {"rev-vdW-DF2": -0.43, "r²SCAN+rVV10": -0.45, "optB88-vdW": -0.4, "RPBE": -0.65, "range": "0.25 eV, 52% of their mean size (0.05 eV without RPBE)", "signs": "agree"}, "rates": {"about": "By transition-state theory, at kT/h over the highest in free energy of the top and the two sides, with no tunnelling, diffusion or count of equivalent paths. Where two fragments meet, a constant is per site, and is to be multiplied by both coverages. The adsorbate's atoms vibrate harmonically on a rigid slab, with imaginary modes and those under 50 cm⁻¹ raised to that, which understates the entropy of what is loosely bound.", "°C": [200, 300, 400], "forward": {"rev-vdW-DF2_zero_point_change_to_the_top_eV": -0.04, "rev-vdW-DF2_prefactor_over_the_top_at_300_°C_per_s": "8.1e+12", "log10_rate_constant_per_s": {"rev-vdW-DF2": [7.2, 8.3, 9.0], "r²SCAN+rVV10": [6.4, 7.6, 8.4], "optB88-vdW": [7.3, 8.3, 9.0], "RPBE": [9.0, 9.7, 10.2], "range": [2.6, 2.1, 1.8], "range_without_RPBE": [0.9, 0.7, 0.6]}}, "backward": {"rev-vdW-DF2_zero_point_change_to_the_top_eV": -0.01, "rev-vdW-DF2_prefactor_over_the_top_at_300_°C_per_s": "6.4e+12", "log10_rate_constant_per_s": {"rev-vdW-DF2": [2.3, 4.1, 5.4], "r²SCAN+rVV10": [1.3, 3.3, 4.7], "optB88-vdW": [2.7, 4.5, 5.7], "RPBE": [1.7, 3.7, 5.0], "range": [1.4, 1.2, 1.0], "range_without_RPBE": [1.4, 1.2, 1.0]}}}, "in_rev-vdW-DF2": {"apart": {"Ni(CH3N(CH2)CH2CH2N(CH3)CH3)Cl2*": "Ni to 4 Al; C to 1 Al; N to 1 Al; Cl to 1 Al (×2)", "NiCl2*": "Ni to 4 Al; Cl to 1 Al (×2)", "CH3N(CH2)CH2CH2N(CH3)CH3*": "C to 1 Al; N to 1 Al (×2)"}, "along_the_path": {"before": {"eV_against_the_top_on_the_structures_mesh": -0.56, "parting_Ni1–N16_Å": 2.19, "bonded": "Ni to 4 Al; C to 1 Al; N to 1 Al; Cl to 1 Al (×2)"}, "top": {"eV_against_the_top_on_the_structures_mesh": 0.0, "parting_Ni1–N16_Å": 3.93, "bonded": "Ni to 4 Al; C to 1 Al; N to 1 Al; Cl to 1 Al (×2)"}, "after": {"eV_against_the_top_on_the_structures_mesh": -0.28, "parting_Ni1–N16_Å": 4.44, "bonded": "Ni to 4 Al; C to 1 Al; N to 1 Al (×2); Cl to 1 Al (×2)"}}, "at_the_top": {"bonds_to_the_slab_Å": {"Ni1–Al(s)": [2.36, 2.36, 2.41, 2.42], "C2–Al(s)": [2.09], "N5–Al(s)": [2.12], "Cl25–Al(s)": [2.38], "Cl26–Al(s)": [2.32]}, "own_bonds_Å": {"C2–N5": 1.52, "N5–C6": 1.48, "N5–C10": 1.5, "C10–C13": 1.54, "C13–N16": 1.47, "N16–C17": 1.46, "N16–C21": 1.46, "Ni1–Cl25": 2.32, "Ni1–Cl26": 2.39}, "bader_charge_e": -3.67, "bader_charges_e": {"Ni1": -1.3, "C2": -0.35, "N5": -1.11, "C6": 0.28, "C10": 0.27, "C13": 0.32, "N16": -0.96, "C17": 0.32, "C21": 0.31, "Cl25": -0.73, "Cl26": -0.75}, "work_function_eV": {"clean": 3.88, "with_it": 3.67}, "largest_move_of_a_slab_atom_Å": 0.27, "wavenumbers_cm-1": "46i 50 66 80 89 99 106 116 135 143 159 173 174 196 198 242 244 262 267 283 286 310 327 372 411 454 483 493 557 620 788 801 862 917 989 1021 1023 1034 1055 1078 1095 1120 1140 1146 1169 1225 1243 1269 1294 1324 1373 1382 1392 1407 1414 1418 1422 1431 1434 1439 1442 1448 1452 2803 2829 2837 2905 2907 2914 2928 2952 2959 2966 2986 2991 3004 3012 3025", "structure_Å": "Ni1 0.00 0.00 1.45; C2 -3.24 -4.10 2.16; H3 -3.64 -4.74 2.96; H4 -2.19 -3.88 2.40; N5 -4.00 -2.77 2.18; C6 -5.36 -3.08 2.69; H7 -5.76 -3.94 2.13; H8 -5.30 -3.36 3.76; H9 -6.04 -2.23 2.57; C10 -3.34 -1.78 3.08; H11 -3.09 -2.29 4.03; H12 -2.39 -1.51 2.59; C13 -4.19 -0.53 3.35; H14 -4.58 -0.56 4.39; H15 -5.07 -0.52 2.68; N16 -3.49 0.74 3.11; C17 -2.26 0.86 3.89; H18 -1.54 0.08 3.62; H19 -2.47 0.78 4.99; H20 -1.79 1.83 3.70; C21 -4.38 1.85 3.44; H22 -3.89 2.80 3.18; H23 -5.32 1.77 2.86; H24 -4.63 1.86 4.52; Cl25 0.93 1.86 2.49; Cl26 1.59 -1.54 2.37; Al(s) -1.12 -1.59 0.01; Al(s) 1.08 1.69 0.12; Al(s) -1.58 1.05 0.04; Al(s) 1.58 -1.08 0.09; Al(s) -3.34 -4.90 0.23; Al(s) -3.85 -2.20 0.14"}}, "notes": ["Whatever has over nine atoms other than H is in a wider cell than the rest. Each energy is taken against its own cell's clean slab."], "run_times": ["a search for a fragment's poses with the learned potential PET-MAD (170 atoms): 1,738 s on 16 vCPUs (AMD EPYC).", "a search for a step's saddles with the learned potential PET-MAD, 2 runs (170 atoms): 1,995 to 3,575 s each on 16 vCPUs (AMD EPYC).", "rev-vdW-DF2 search for a saddle and its ends in our DFT code, with the learned potential PET-MAD choosing the steps, 3 runs (170 atoms): 541 to 4,987 s each on 16 vCPUs (AMD EPYC).", "rev-vdW-DF2 relaxation of a slab in our DFT code (144 atoms): 128 s on 16 vCPUs (Intel Xeon).", "a run of our DFT code that needed more memory, 2 runs (144 to 170 atoms): 353 to 572 s each on 16 vCPUs (Intel Xeon).", "rev-vdW-DF2 single point on a slab in our DFT code, with a search for lower electronic states, 2 runs (144 to 170 atoms): 277 to 515 s each on 32 vCPUs (AMD EPYC).", "r²SCAN+rVV10 single point on a slab in our DFT code, with a search for lower electronic states, 2 runs (144 to 170 atoms): 364 to 498 s each on 16 vCPUs (Intel Xeon).", "optB88-vdW single point on a slab in our DFT code, with a search for lower electronic states, 2 runs (144 to 170 atoms): 124 to 301 s each on 16 vCPUs (AMD EPYC, Intel Xeon).", "RPBE single point on a slab in our DFT code, with a search for lower electronic states, 2 runs (144 to 170 atoms): 87 to 268 s each on 16 vCPUs (AMD EPYC, Intel Xeon).", "rev-vdW-DF2 single point on a slab in our DFT code, with a search for lower electronic states (144 atoms): 91 s on 16 vCPUs (Intel Xeon).", "searches for saddles and their ends with a learned potential, and not DFT (170 atoms): 47 s on one shared H100.", "rev-vdW-DF2 force constants of an adsorbate by finite differences in our DFT code, 5 runs (170 atoms): 1,036 to 2,162 s each on 16 vCPUs (AMD EPYC, Intel Xeon)."]}